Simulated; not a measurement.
{"formula": "YCu6O8", "space_group": "Fm-3m", "property": "dilute substitutional solute", "of": {"solute": "Al"}, "method": {"name": "r²SCAN supercell, relaxed in a fixed cell and corrected for its strain", "program": "dft", "known_error": "In pure non-magnetic metals, plain r²SCAN missed 22 measured heats of solution by 0.13 eV on average and up to 0.5, 32 changes of volume by 0.6 Å³ and up to 3.8, with transition metals' the worst, and 18 bindings with a vacancy by 0.07 eV and up to 0.2, and all three heats at saturation were 0.3 to 0.7 eV too high; no compound was checked; no magnet was checked in this functional."}, "notes": ["One atom of Al took the place of one of Y or Cu or O in a ferrimagnetic supercell of 90 atoms that repeats every 11.3 Å, and the atoms were relaxed in the fixed cell. Each of five unlike sites was calculated.", "The remaining notes are on the crystal's structure and ground state.", "Without a U, r²SCAN can turn an insulating oxide or halide with moments into a metal.", "r²SCAN can give a metal moments that are too large, or that the real one lacks, and can choose the wrong order."], "caution": "Some of these results are doubtful; see the notes after them.", "structure": {"cell": {"a": 9.224}, "sites": [["Y", "4a", 0, 0, 0], ["Cu", "24d", 0, 0.25, 0.25], ["O", "32f", 0.1444, 0.1444, 0.1444]], "relaxed_in": "r²SCAN", "starting_structure": "a calculated one, made by putting other elements into a structure from the Materials Project or the Crystallography Open Database and relaxing it with the learned potential PET-OMat"}, "values": {"replaces": "Y", "heat_of_solution_from_its_element_eV": -5.18, "chemical_potential_of_the_replaced_atom_for_that_heat_from_its_element_eV": -8.09, "heat_of_solution_at_saturation_eV": 1.64, "change_of_volume_Å3_per_solute_atom": -16.8}, "ground_state": {"method": "r²SCAN", "program": "dft", "energy_above_hull_meV_per_atom": 57, "magnetic_order": "ferrimagnetic"}, "notes_on_the_results": {"notes": ["Its heat of solution on Y is −5.18 eV, counted from fcc Al (space group Fm-3m), so dissolving it gives off heat. By these energies the host lies above a mixture of other phases, and so can't grow in equilibrium. The conditions that those would set stand in for its growth, and of them the one that favours the solute most is taken, with a chemical potential, counted from the element at 0 K, of −8.09 eV for Y, in equilibrium with O₂ gas at 1000 K and 1 bar, solid CuO from the Materials Project and solid YCu₂O₄ from the Materials Project. The heat would be −4.88 eV on Cu, −4.78 eV on Cu, −1.98 eV on O and −1.93 eV on O, in the growth that favours each. So those differences needn't be site preferences. The Al prefers the site of Y to that of Cu by 0.30 eV where the host is grown poorest in Y or Cu, and the site of Y to that of Cu by 0.18 eV where it is poorest in O. At saturation the heat on Y is 1.64 eV, with chemical potentials, counted from the elements at 0 K, of −6.82 eV for Al and −8.09 eV for Y, in equilibrium with O₂ gas at 1000 K and 1 bar, solid CuO from the Materials Project, solid YCu₂O₄ from the Materials Project and solid Y₃Al₅O₁₂ from the Materials Project. The higher the heat at saturation, the less dissolves. The host lies 57 meV per atom above its competing phases of other formulas, and is taken as level with them for the chemical potentials, which is a convention: setting them by the host and some of those phases could move a heat by many times that much.", "With the Al on Y, relaxing moves the nearest atoms: 8 O by 0.17 Å inwards on average. The Al stays on the site, and as nearest neighbours has 8 O at 2.09 to 2.16 Å. By the cell's stress and the host's bulk modulus, each atom of Al would shrink the crystal by 16.8 Å³, or 128% of a mean atom's volume. For the fixed cell's strain, 0.07 eV has been taken off its energy there. For a large misfit, larger cells changed the heats by up to 0.2 eV in our three tests, and may change them by more. The Al has next to no moment. It changes the crystal's net moment by −0.06 μB.", "On Cu the Al would change the volume by +0.9 Å³, and has 4 O at 1.82 Å. On Cu it would change the volume by +1.2 Å³, and has 4 O at 1.82 Å. On O it would change the volume by +20.1 Å³, ends 1.23 Å off the site, and has 3 O at 1.78 Å. On O it would change the volume by +20.1 Å³, ends 1.25 Å off the site, and has 3 O at 1.78 Å.", "No site between the atoms was calculated. Each cell was relaxed again after the Al had been pushed 0.3 Å off its place, so that no symmetry could hold it. That gained no more than 0.02 eV. A lower form may still have been missed. Zero-point motion and the entropy of vibrations are left out.", "Only the neutral solute was calculated. The host's bands only touch or overlap slightly, so the real crystal may have a gap, and a charged solute may then cost less.", "The remaining notes are on the crystal's structure and ground state.", "In its magnetic order, a distortion strains the crystal by up to 0.5% and shifts atoms by up to 0.02 Å, which is averaged out in the structure that is given."]}, "run_times": {"this_property": ["Choice of a supercell: 2 s on 16 vCPUs (AMD EPYC).", "r²SCAN single point, 8 runs (spin-polarised): from 41 s (15 atoms, 750 k-points) to 34 min (90 atoms, 5×5×5 k-mesh) on 16 vCPUs, summing to 99 min.", "r²SCAN relaxation in a fixed cell, 15 runs (90 atoms, 18 k-points, spin-polarised): from 2.9 min (7 steps) to 11 min (10 steps) on 16 vCPUs (Intel Xeon), summing to 84 min.", "Together these used 49 vCPU-hours.", "Its runs, timed or not, include those on the perfect crystal, but not any shared ones behind its elements' energies and its competing phases."]}}